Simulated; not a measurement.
{"material": "amorphous Ca₀.₉Pr₀.₁O₁.₀₅ on GaN", "family": "amorphous insulators on GaN and silicon carbide", "design": {"channel": "GaN", "host": "Ca", "guest": "Pr", "share": 0.1, "nitrogen": 0}, "what": "one periodic stack of partly crystallised Ca₀.₉Pr₀.₁O₁.₀₅ and GaN(0001), with two interfaces", "formula": "Ca50Ga120Pr6H18N120O68", "method": "Quenched from the melt with the learned potential PET-MAD, and partly relaxed in r²SCAN (our DFT code) with the channel's inner planes held. The barriers use this stack's line-up, HSE06 edges for the channel, and dielectric-dependent PBE0 edges for the vibrating glass. The channel is two mirrored halves, whose backs are capped with hydrogen and face each other across a gap.", "check_against_measurements": {"summary": "Barriers for holes were compared with 18 photoemission values from three groups, mostly of simple oxides on GaN. A change of insulator within one group's values was 0.63 eV off, against 1.03 eV for predicting no change, but among the metal oxides alone it was hardly better than predicting no change. Barriers for electrons failed the same check (1.6 eV off, no better than no change), and oxynitrides, the interface's own dipole and the other properties are unchecked.", "properties": {"barrier for holes": {"bar": "missed, with an error in a change of 0.63 eV, where 0.5 was allowed and predicting no change gives 1.03", "least_change_taken_as_resolved": "0.65 eV"}}, "failed": {"barrier for electrons": "an error in a change of 1.63 eV, against a bar of 0.50 and 1.60 for predicting no change"}}, "known_limit": "Against 12 measured cases on GaN and SiC, ten of this method's conduction edges were within about 0.8 eV, as often high as low. MgO's was about 3 eV too low, and that of an oxide of Al and Ti 1.5 eV too high. So a change in the barrier for electrons between insulators was no better than predicting none. Where our DFT code holds a lanthanide's 4f shell in the core, it uses pslibrary's PAW files with an added f projector. That projector was set by agreement with VASP, so a repeat in VASP isn't wholly independent.", "caveats": ["The learned potential treated Pr as La. DFT has Pr with its 4f shell in the core, so the edges leave out any 4f levels.", "By our own rule, a cell is partly crystallised if its cations' strongest Bragg peak is over half a perfect crystal's. Glassy ones have 0.15 to 0.4 of it, and some lie between.", "The hybrid's gaps of these glasses can miss those of real films by about 2 eV either way. Silica's is 9.9 eV against a measured 8.9 (Afanas'ev and Stesmans, 2000), and MgO's barriers on GaN are 2.3 eV for holes and 0.1 for electrons, against a measured 1.2 and 2.8 (Supardan and colleagues, 2019)."], "caution": "Some of these results are doubtful; see the notes after them.", "quench_ps": 13.8, "partly_crystallised": true, "strongest_bragg_peak_of_the_cations": 0.769, "barriers_ev": {"electrons": 1.0, "holes": 0.628}, "r2scan_gap_at_one_k_point_ev": 1.558, "largest_force_left_ev_angstrom": 0.06, "structure_from_learned_potential": {"lattice_angstrom": [[9.567, 5.524, 0.0], [-9.567, 5.524, 0.0], [0.0, 0.0, 50.739]], "sites_fractional": [["Ga", 0.989, 0.4919, 0.5548], ["Ga", 0.1791, 0.83, 0.5551], ["Ga", 0.0005, 1.0, 0.5462], ["Ga", 0.1753, 0.3479, 0.5551], ["Ga", 0.3345, 0.6668, 0.5466], ["Ga", 0.3213, 0.1577, 0.5547], ["Ga", 0.5124, 0.4965, 0.5547], ["Ga", 0.655, 0.8247, 0.5551], ["Ga", 0.5083, 0.0138, 0.5549], ["Ga", 0.6676, 0.3337, 0.5461], ["Ga", 0.8421, 0.6817, 0.5548], ["Ga", 0.8461, 0.163, 0.5546], ["N", 0.1604, 0.6561, 0.5401], ["N", 0.3368, 0.0011, 0.5409], ["N", 0.1647, 0.1745, 0.5403], ["N", 0.3476, 0.5046, 0.5401], ["N", 0.4984, 0.841, 0.5403], ["N", 0.493, 0.3222, 0.54], ["N", 0.6701, 0.668, 0.5409], ["N", 0.8262, 0.9887, 0.5399], ["N", 0.6809, 0.1712, 0.5401], ["N", 0.8319, 0.5081, 0.5403], ["N", 0.0147, 0.8382, 0.54], ["N", 0.0038, 0.3348, 0.5409], ["Ga", 0.1642, 0.6653, 0.5015], ["Ga", 0.3337, 0.0001, 0.5026], ["Ga", 0.1683, 0.1696, 0.5015], ["Ga", 0.3351, 0.4989, 0.5015], ["Ga", 0.5016, 0.8361, 0.5015], ["Ga", 0.4972, 0.3319, 0.5013], ["Ga", 0.6671, 0.6669, 0.5026], ["Ga", 0.8306, 0.9984, 0.5013], ["Ga", 0.6684, 0.1653, 0.5014], ["Ga", 0.8351, 0.503, 0.5014], ["Ga", 0.0019, 0.8322, 0.5014], ["Ga", 0.0006, 0.3336, 0.5026], ["N", 0.0, 0.5, 0.4892], ["N", 0.1667, 0.8333, 0.4892], ["N", 0.0, 0.0, 0.4892], ["N", 0.1667, 0.3333, 0.4892], ["N", 0.3333, 0.6667, 0.4892], ["N", 0.3333, 0.1667, 0.4892], ["N", 0.5, 0.5, 0.4892], ["N", 0.6667, 0.8333, 0.4892], ["N", 0.5, 0.0, 0.4892], ["N", 0.6667, 0.3333, 0.4892], ["N", 0.8333, 0.6667, 0.4892], ["N", 0.8333, 0.1667, 0.4892], ["Ga", 0.0, 0.5, 0.4506], ["Ga", 0.1667, 0.8333, 0.4506], ["Ga", 0.0, 0.0, 0.4506], ["Ga", 0.1667, 0.3333, 0.4506], ["Ga", 0.3333, 0.6667, 0.4506], ["Ga", 0.3333, 0.1667, 0.4506], ["Ga", 0.5, 0.5, 0.4506], ["Ga", 0.6667, 0.8333, 0.4506], ["Ga", 0.5, 0.0, 0.4506], ["Ga", 0.6667, 0.3333, 0.4506], ["Ga", 0.8333, 0.6667, 0.4506], ["Ga", 0.8333, 0.1667, 0.4506], ["N", 0.1667, 0.6667, 0.438], ["N", 0.3333, 1.0, 0.438], ["N", 0.1667, 0.1667, 0.438], ["N", 0.3333, 0.5, 0.438], ["N", 0.5, 0.8333, 0.438], ["N", 0.5, 0.3333, 0.438], ["N", 0.6667, 0.6667, 0.438], ["N", 0.8333, 1.0, 0.438], ["N", 0.6667, 0.1667, 0.438], ["N", 0.8333, 0.5, 0.438], ["N", 0.0, 0.8333, 0.438], ["N", 1.0, 0.3333, 0.438], ["Ga", 0.1667, 0.6667, 0.3994], ["Ga", 0.3333, 1.0, 0.3994], ["Ga", 0.1667, 0.1667, 0.3994], ["Ga", 0.3333, 0.5, 0.3994], ["Ga", 0.5, 0.8333, 0.3994], ["Ga", 0.5, 0.3333, 0.3994], ["Ga", 0.6667, 0.6667, 0.3994], ["Ga", 0.8333, 1.0, 0.3994], ["Ga", 0.6667, 0.1667, 0.3994], ["Ga", 0.8333, 0.5, 0.3994], ["Ga", 0.0, 0.8333, 0.3994], ["Ga", 1.0, 0.3333, 0.3994], ["N", 0.0, 0.5, 0.3868], ["N", 0.1667, 0.8333, 0.3868], ["N", 0.0, 0.0, 0.3868], ["N", 0.1667, 0.3333, 0.3868], ["N", 0.3333, 0.6667, 0.3868], ["N", 0.3333, 0.1667, 0.3868], ["N", 0.5, 0.5, 0.3868], ["N", 0.6667, 0.8333, 0.3868], ["N", 0.5, 0.0, 0.3868], ["N", 0.6667, 0.3333, 0.3868], ["N", 0.8333, 0.6667, 0.3868], ["N", 0.8333, 0.1667, 0.3868], ["Ga", 0.0, 0.5, 0.3482], ["Ga", 0.1667, 0.8333, 0.3482], ["Ga", 0.0, 0.0, 0.3482], ["Ga", 0.1667, 0.3333, 0.3482], ["Ga", 0.3333, 0.6667, 0.3482], ["Ga", 0.3333, 0.1667, 0.3482], ["Ga", 0.5, 0.5, 0.3482], ["Ga", 0.6667, 0.8333, 0.3482], ["Ga", 0.5, 0.0, 0.3482], ["Ga", 0.6667, 0.3333, 0.3482], ["Ga", 0.8333, 0.6667, 0.3482], ["Ga", 0.8333, 0.1667, 0.3482], ["N", 0.1667, 0.6667, 0.3356], ["N", 0.3333, 1.0, 0.3356], ["N", 0.1667, 0.1667, 0.3356], ["N", 0.3333, 0.5, 0.3356], ["N", 0.5, 0.8333, 0.3356], ["N", 0.5, 0.3333, 0.3356], ["N", 0.6667, 0.6667, 0.3356], ["N", 0.8333, 1.0, 0.3356], ["N", 0.6667, 0.1667, 0.3356], ["N", 0.8333, 0.5, 0.3356], ["N", 0.0, 0.8333, 0.3356], ["N", 1.0, 0.3333, 0.3356], ["H", 0.3333, 1.0, 0.3155], ["H", 0.1667, 0.1667, 0.3155], ["H", 0.3333, 0.5, 0.3155], ["H", 0.5, 0.8333, 0.3155], ["H", 0.6667, 0.6667, 0.3155], ["H", 0.6667, 0.1667, 0.3155], ["H", 0.8333, 0.5, 0.3155], ["H", 0.0, 0.8333, 0.3155], ["H", 1.0, 0.3333, 0.3155], ["Ga", 0.0025, 0.496, 0.0067], ["Ga", 0.1547, 0.8138, 0.9986], ["Ga", 0.0051, 0.0063, 0.9971], ["Ga", 0.1673, 0.3451, 0.9977], ["Ga", 0.3423, 0.6707, 0.9995], ["Ga", 0.3342, 0.1674, 0.997], ["Ga", 0.5001, 0.4927, 0.9978], ["Ga", 0.6739, 0.8321, 0.9987], ["Ga", 0.4995, 0.9971, 0.0055], ["Ga", 0.6744, 0.3374, 0.9966], ["Ga", 0.8342, 0.671, 0.0084], ["Ga", 0.8284, 0.1559, 0.996], ["N", 0.1703, 0.6615, 0.0138], ["N", 0.3254, 0.9901, 0.0103], ["N", 0.1705, 0.1743, 0.0108], ["N", 0.3387, 0.5026, 0.0122], ["N", 0.5094, 0.8359, 0.0134], ["N", 0.5047, 0.3282, 0.0115], ["N", 0.6629, 0.6609, 0.0136], ["N", 0.8378, 0.9985, 0.012], ["N", 0.6674, 0.1679, 0.0112], ["N", 0.837, 0.5026, 0.0132], ["N", 0.0033, 0.8383, 0.0129], ["N", 0.991, 0.3241, 0.0127], ["Ga", 0.1691, 0.6678, 0.0521], ["Ga", 0.3313, 0.9998, 0.0507], ["Ga", 0.1674, 0.1682, 0.0497], ["Ga", 0.3339, 0.4996, 0.0505], ["Ga", 0.5015, 0.8325, 0.0518], ["Ga", 0.5004, 0.3327, 0.05], ["Ga", 0.663, 0.6657, 0.052], ["Ga", 0.8343, 1.0, 0.0502], ["Ga", 0.6691, 0.1686, 0.0507], ["Ga", 0.832, 0.4981, 0.0527], ["Ga", 0.0028, 0.8374, 0.0518], ["Ga", 0.9992, 0.3292, 0.0514], ["N", 0.0, 0.5, 0.0638], ["N", 0.1667, 0.8333, 0.0638], ["N", 0.0, 0.0, 0.0638], ["N", 0.1667, 0.3333, 0.0638], ["N", 0.3333, 0.6667, 0.0638], ["N", 0.3333, 0.1667, 0.0638], ["N", 0.5, 0.5, 0.0638], ["N", 0.6667, 0.8333, 0.0638], ["N", 0.5, 0.0, 0.0638], ["N", 0.6667, 0.3333, 0.0638], ["N", 0.8333, 0.6667, 0.0638], ["N", 0.8333, 0.1667, 0.0638], ["Ga", 0.0, 0.5, 0.1024], ["Ga", 0.1667, 0.8333, 0.1024], ["Ga", 0.0, 0.0, 0.1024], ["Ga", 0.1667, 0.3333, 0.1024], ["Ga", 0.3333, 0.6667, 0.1024], ["Ga", 0.3333, 0.1667, 0.1024], ["Ga", 0.5, 0.5, 0.1024], ["Ga", 0.6667, 0.8333, 0.1024], ["Ga", 0.5, 0.0, 0.1024], ["Ga", 0.6667, 0.3333, 0.1024], ["Ga", 0.8333, 0.6667, 0.1024], ["Ga", 0.8333, 0.1667, 0.1024], ["N", 0.1667, 0.6667, 0.115], ["N", 0.3333, 1.0, 0.115], ["N", 0.1667, 0.1667, 0.115], ["N", 0.3333, 0.5, 0.115], ["N", 0.5, 0.8333, 0.115], ["N", 0.5, 0.3333, 0.115], ["N", 0.6667, 0.6667, 0.115], ["N", 0.8333, 1.0, 0.115], ["N", 0.6667, 0.1667, 0.115], ["N", 0.8333, 0.5, 0.115], ["N", 0.0, 0.8333, 0.115], ["N", 1.0, 0.3333, 0.115], ["Ga", 0.1667, 0.6667, 0.1536], ["Ga", 0.3333, 1.0, 0.1536], ["Ga", 0.1667, 0.1667, 0.1536], ["Ga", 0.3333, 0.5, 0.1536], ["Ga", 0.5, 0.8333, 0.1536], ["Ga", 0.5, 0.3333, 0.1536], ["Ga", 0.6667, 0.6667, 0.1536], ["Ga", 0.8333, 1.0, 0.1536], ["Ga", 0.6667, 0.1667, 0.1536], ["Ga", 0.8333, 0.5, 0.1536], ["Ga", 0.0, 0.8333, 0.1536], ["Ga", 1.0, 0.3333, 0.1536], ["N", 0.0, 0.5, 0.1662], ["N", 0.1667, 0.8333, 0.1662], ["N", 0.0, 0.0, 0.1662], ["N", 0.1667, 0.3333, 0.1662], ["N", 0.3333, 0.6667, 0.1662], ["N", 0.3333, 0.1667, 0.1662], ["N", 0.5, 0.5, 0.1662], ["N", 0.6667, 0.8333, 0.1662], ["N", 0.5, 0.0, 0.1662], ["N", 0.6667, 0.3333, 0.1662], ["N", 0.8333, 0.6667, 0.1662], ["N", 0.8333, 0.1667, 0.1662], ["Ga", 0.0, 0.5, 0.2047], ["Ga", 0.1667, 0.8333, 0.2047], ["Ga", 0.0, 0.0, 0.2047], ["Ga", 0.1667, 0.3333, 0.2047], ["Ga", 0.3333, 0.6667, 0.2047], ["Ga", 0.3333, 0.1667, 0.2047], ["Ga", 0.5, 0.5, 0.2047], ["Ga", 0.6667, 0.8333, 0.2047], ["Ga", 0.5, 0.0, 0.2047], ["Ga", 0.6667, 0.3333, 0.2047], ["Ga", 0.8333, 0.6667, 0.2047], ["Ga", 0.8333, 0.1667, 0.2047], ["N", 0.1667, 0.6667, 0.2174], ["N", 0.3333, 1.0, 0.2174], ["N", 0.1667, 0.1667, 0.2174], ["N", 0.3333, 0.5, 0.2174], ["N", 0.5, 0.8333, 0.2174], ["N", 0.5, 0.3333, 0.2174], ["N", 0.6667, 0.6667, 0.2174], ["N", 0.8333, 1.0, 0.2174], ["N", 0.6667, 0.1667, 0.2174], ["N", 0.8333, 0.5, 0.2174], ["N", 0.0, 0.8333, 0.2174], ["N", 1.0, 0.3333, 0.2174], ["H", 0.3333, 1.0, 0.2375], ["H", 0.1667, 0.1667, 0.2375], ["H", 0.3333, 0.5, 0.2375], ["H", 0.5, 0.8333, 0.2375], ["H", 0.6667, 0.6667, 0.2375], ["H", 0.6667, 0.1667, 0.2375], ["H", 0.8333, 0.5, 0.2375], ["H", 0.0, 0.8333, 0.2375], ["H", 1.0, 0.3333, 0.2375], ["O", 0.0207, 0.3342, 0.6899], ["O", 0.362, 0.721, 0.9654], ["O", 0.1576, 0.2495, 0.7919], ["O", 0.1421, 0.5676, 0.6411], ["Ca", 0.8821, 0.7914, 0.8281], ["Pr", 0.1089, 0.8788, 0.8837], ["Ca", 0.0186, 0.0046, 0.6137], ["Ca", 0.3517, 0.6711, 0.6155], ["O", 0.9334, 0.4557, 0.7429], ["O", 0.0943, 0.5391, 0.7987], ["O", 0.9137, 0.7776, 0.7439], ["O", 0.554, 0.4646, 0.5883], ["O", 0.0469, 0.9901, 0.8495], ["O", 0.3481, 0.3364, 0.6892], ["Ca", 0.7016, 0.656, 0.7719], ["O", 0.4669, 0.8741, 0.7978], ["Ca", 0.6858, 0.3413, 0.6139], ["Ca", 0.7996, 0.5451, 0.7212], ["O", 0.6731, 0.6711, 0.8479], ["O", 0.1225, 0.8954, 0.6393], ["O", 0.1833, 0.0919, 0.9053], ["O", 0.6899, 0.0063, 0.6897], ["O", 0.6884, 0.3337, 0.6943], ["Ca", 0.4829, 0.5671, 0.7202], ["Ca", 0.5524, 0.7415, 0.8185], ["O", 0.4724, 0.2347, 0.6387], ["O", 0.2485, 0.7903, 0.7369], ["Ca", 0.2608, 0.4251, 0.8266], ["Ca", 0.1271, 0.5644, 0.7203], ["Ca", 0.9062, 0.7771, 0.6665], ["Ca", 0.5052, 0.2547, 0.8754], ["O", 0.2421, 0.1223, 0.7439], ["O", 0.1231, 0.2164, 0.6389], ["Ca", 0.2273, 0.7961, 0.6636], ["O", 0.0195, 0.6701, 0.6902], ["O", 0.9535, 0.5021, 0.9152], ["Ca", 0.7979, 0.2282, 0.7229], ["O", 0.8052, 0.1209, 0.9612], ["O", 0.2585, 0.1243, 0.589], ["Ca", 0.0094, 0.3342, 0.6124], ["Ca", 0.0701, 0.1776, 0.8753], ["O", 0.7286, 0.3784, 0.9619], ["O", 0.7126, 0.3841, 0.8523], ["O", 0.9275, 0.4598, 0.5891], ["O", 0.5942, 0.8119, 0.9066], ["O", 0.4896, 0.5387, 0.7964], ["O", 0.2442, 0.4439, 0.7388], ["O", 0.578, 0.1587, 0.9092], ["Ca", 0.3546, 0.9464, 0.7708], ["O", 0.0196, 0.0038, 0.692], ["O", 0.0857, 0.7412, 0.9655], ["O", 0.3679, 0.6523, 0.8482], ["O", 0.548, 0.079, 0.5888], ["Ca", 0.572, 0.4467, 0.6668], ["O", 0.9148, 0.12, 0.7469], ["Ca", 0.1369, 0.2288, 0.7171], ["Ca", 0.3481, 0.007, 0.6125], ["Ca", 0.254, 0.0856, 0.8303], ["Ca", 0.155, 0.231, 0.9386], ["O", 0.5661, 0.0874, 0.744], ["O", 0.2187, 0.7993, 0.5887], ["Ca", 0.6033, 0.7976, 0.6634], ["Ca", 0.4787, 0.9062, 0.7179], ["Pr", 0.4685, 0.934, 0.8974], ["O", 0.6881, 0.8015, 0.9643], ["O", 0.3013, 0.5432, 0.9096], ["Ca", 0.5791, 0.1219, 0.6665], ["Ca", 0.662, 0.9583, 0.7709], ["Ca", 0.8814, 0.6103, 0.9442], ["O", 0.2501, 0.8255, 0.9125], ["O", 0.2157, 0.4148, 0.589], ["O", 0.0248, 0.0099, 0.9611], ["O", 0.6869, 0.6742, 0.6899], ["O", 0.9032, 0.7632, 0.9113], ["O", 0.3399, 0.9763, 0.8577], ["O", 0.8252, 0.5954, 0.8012], ["O", 0.0329, 0.6535, 0.8564], ["O", 0.3796, 0.3134, 0.8441], ["O", 0.0691, 0.3685, 0.8531], ["Ca", 0.3602, 0.3657, 0.7679], ["O", 0.3348, 0.1586, 0.9612], ["Ca", 0.8183, 0.2658, 0.9294], ["Ca", 0.1385, 0.5429, 0.8835], ["O", 0.1604, 0.9085, 0.7953], ["Ca", 0.909, 0.4462, 0.6668], ["Ca", 0.6053, 0.4696, 0.8259], ["O", 0.5936, 0.7922, 0.5894], ["Ca", 0.2266, 0.4212, 0.6633], ["O", 0.3554, 0.0096, 0.6897], ["Ca", 0.8042, 0.8888, 0.7183], ["Ca", 0.4734, 0.2232, 0.7223], ["Ca", 0.3493, 0.3345, 0.6123], ["Ca", 0.4861, 0.6506, 0.9437], ["Pr", 0.925, 0.4482, 0.8318], ["O", 0.454, 0.8752, 0.6416], ["O", 0.883, 0.7505, 0.5886], ["Ca", 0.6826, 0.0071, 0.6122], ["O", 0.8881, 0.1306, 0.5881], ["Pr", 0.4997, 0.6006, 0.8824], ["Ca", 0.1315, 0.8932, 0.719], ["O", 0.4542, 0.567, 0.6409], ["Ca", 0.8072, 0.5523, 0.8857], ["Ca", 0.2794, 0.7806, 0.8287], ["Ca", 0.2458, 0.1178, 0.6667], ["Ca", 0.186, 0.9558, 0.9428], ["Ca", 0.0164, 0.6652, 0.7753], ["O", 0.7891, 0.5495, 0.6391], ["Pr", 0.0324, 0.0219, 0.7754], ["Ca", 0.5278, 0.319, 0.9391], ["O", 0.5717, 0.4552, 0.7414], ["O", 0.8046, 0.8985, 0.6389], ["Ca", 0.0623, 0.3687, 0.7694], ["O", 0.5797, 0.4522, 0.9003], ["O", 0.5037, 0.4799, 0.9624], ["O", 0.9501, 0.1632, 0.9112], ["O", 0.7884, 0.2322, 0.6386], ["Pr", 0.8278, 0.9409, 0.9309], ["Ca", 0.6807, 0.6676, 0.6125], ["Ca", 0.0101, 0.6682, 0.6124], ["Ca", 0.1736, 0.5995, 0.9421], ["O", 0.1492, 0.3935, 0.9642], ["O", 0.7889, 0.8716, 0.7937], ["O", 0.5908, 0.7927, 0.7375], ["Ca", 0.907, 0.1154, 0.6667]]}, "structure_after_r2scan": {"lattice_angstrom": [[9.567, 5.524, 0.0], [-9.567, 5.524, 0.0], [0.0, 0.0, 50.739]], "sites_fractional": [["Ga", 0.9877, 0.4926, 0.5551], ["Ga", 0.1776, 0.8298, 0.5553], ["Ga", 0.0004, 0.0003, 0.5469], ["Ga", 0.1734, 0.3481, 0.5553], ["Ga", 0.3339, 0.6669, 0.5473], ["Ga", 0.3202, 0.1586, 0.5549], ["Ga", 0.5107, 0.4965, 0.555], ["Ga", 0.654, 0.8255, 0.5553], ["Ga", 0.5065, 0.0142, 0.5551], ["Ga", 0.6672, 0.3336, 0.5468], ["Ga", 0.8402, 0.6819, 0.555], ["Ga", 0.8444, 0.1628, 0.5549], ["N", 0.1601, 0.6566, 0.5404], ["N", 0.335, 0.0012, 0.5411], ["N", 0.1638, 0.175, 0.5403], ["N", 0.3461, 0.5045, 0.5403], ["N", 0.4973, 0.8412, 0.5404], ["N", 0.493, 0.323, 0.5403], ["N", 0.6684, 0.6682, 0.5411], ["N", 0.8263, 0.9894, 0.5402], ["N", 0.6795, 0.171, 0.5402], ["N", 0.8307, 0.5083, 0.5403], ["N", 0.0132, 0.838, 0.5402], ["N", 0.0019, 0.3349, 0.5411], ["Ga", 0.1642, 0.6653, 0.5018], ["Ga", 0.3335, 0.0001, 0.5028], ["Ga", 0.168, 0.1697, 0.5017], ["Ga", 0.3351, 0.4991, 0.5017], ["Ga", 0.5013, 0.8361, 0.5018], ["Ga", 0.4973, 0.3319, 0.5017], ["Ga", 0.6669, 0.667, 0.5028], ["Ga", 0.8306, 0.9984, 0.5016], ["Ga", 0.6684, 0.1655, 0.5016], ["Ga", 0.8348, 0.503, 0.5017], ["Ga", 0.0019, 0.8323, 0.5017], ["Ga", 0.0004, 0.3336, 0.5028], ["N", 0.0, 0.5, 0.4892], ["N", 0.1667, 0.8333, 0.4892], ["N", 0.0, 0.0, 0.4892], ["N", 0.1667, 0.3333, 0.4892], ["N", 0.3333, 0.6667, 0.4892], ["N", 0.3333, 0.1667, 0.4892], ["N", 0.5, 0.5, 0.4892], ["N", 0.6667, 0.8333, 0.4892], ["N", 0.5, 0.0, 0.4892], ["N", 0.6667, 0.3333, 0.4892], ["N", 0.8333, 0.6667, 0.4892], ["N", 0.8333, 0.1667, 0.4892], ["Ga", 0.0, 0.5, 0.4506], ["Ga", 0.1667, 0.8333, 0.4506], ["Ga", 0.0, 0.0, 0.4506], ["Ga", 0.1667, 0.3333, 0.4506], ["Ga", 0.3333, 0.6667, 0.4506], ["Ga", 0.3333, 0.1667, 0.4506], ["Ga", 0.5, 0.5, 0.4506], ["Ga", 0.6667, 0.8333, 0.4506], ["Ga", 0.5, 0.0, 0.4506], ["Ga", 0.6667, 0.3333, 0.4506], ["Ga", 0.8333, 0.6667, 0.4506], ["Ga", 0.8333, 0.1667, 0.4506], ["N", 0.1667, 0.6667, 0.438], ["N", 0.3333, 1.0, 0.438], ["N", 0.1667, 0.1667, 0.438], ["N", 0.3333, 0.5, 0.438], ["N", 0.5, 0.8333, 0.438], ["N", 0.5, 0.3333, 0.438], ["N", 0.6667, 0.6667, 0.438], ["N", 0.8333, 1.0, 0.438], ["N", 0.6667, 0.1667, 0.438], ["N", 0.8333, 0.5, 0.438], ["N", 0.0, 0.8333, 0.438], ["N", 1.0, 0.3333, 0.438], ["Ga", 0.1667, 0.6667, 0.3994], ["Ga", 0.3333, 1.0, 0.3994], ["Ga", 0.1667, 0.1667, 0.3994], ["Ga", 0.3333, 0.5, 0.3994], ["Ga", 0.5, 0.8333, 0.3994], ["Ga", 0.5, 0.3333, 0.3994], ["Ga", 0.6667, 0.6667, 0.3994], ["Ga", 0.8333, 1.0, 0.3994], ["Ga", 0.6667, 0.1667, 0.3994], ["Ga", 0.8333, 0.5, 0.3994], ["Ga", 0.0, 0.8333, 0.3994], ["Ga", 1.0, 0.3333, 0.3994], ["N", 0.0, 0.5, 0.3868], ["N", 0.1667, 0.8333, 0.3868], ["N", 0.0, 0.0, 0.3868], ["N", 0.1667, 0.3333, 0.3868], ["N", 0.3333, 0.6667, 0.3868], ["N", 0.3333, 0.1667, 0.3868], ["N", 0.5, 0.5, 0.3868], ["N", 0.6667, 0.8333, 0.3868], ["N", 0.5, 0.0, 0.3868], ["N", 0.6667, 0.3333, 0.3868], ["N", 0.8333, 0.6667, 0.3868], ["N", 0.8333, 0.1667, 0.3868], ["Ga", 0.0, 0.5, 0.3482], ["Ga", 0.1667, 0.8333, 0.3482], ["Ga", 0.0, 0.0, 0.3482], ["Ga", 0.1667, 0.3333, 0.3482], ["Ga", 0.3333, 0.6667, 0.3482], ["Ga", 0.3333, 0.1667, 0.3482], ["Ga", 0.5, 0.5, 0.3482], ["Ga", 0.6667, 0.8333, 0.3482], ["Ga", 0.5, 0.0, 0.3482], ["Ga", 0.6667, 0.3333, 0.3482], ["Ga", 0.8333, 0.6667, 0.3482], ["Ga", 0.8333, 0.1667, 0.3482], ["N", 0.1667, 0.6667, 0.3356], ["N", 0.3333, 1.0, 0.3356], ["N", 0.1667, 0.1667, 0.3356], ["N", 0.3333, 0.5, 0.3356], ["N", 0.5, 0.8333, 0.3356], ["N", 0.5, 0.3333, 0.3356], ["N", 0.6667, 0.6667, 0.3356], ["N", 0.8333, 1.0, 0.3356], ["N", 0.6667, 0.1667, 0.3356], ["N", 0.8333, 0.5, 0.3356], ["N", 0.0, 0.8333, 0.3356], ["N", 1.0, 0.3333, 0.3356], ["H", 0.3333, 1.0, 0.3155], ["H", 0.1667, 0.1667, 0.3155], ["H", 0.3333, 0.5, 0.3155], ["H", 0.5, 0.8333, 0.3155], ["H", 0.6667, 0.6667, 0.3155], ["H", 0.6667, 0.1667, 0.3155], ["H", 0.8333, 0.5, 0.3155], ["H", 0.0, 0.8333, 0.3155], ["H", 1.0, 0.3333, 0.3155], ["Ga", 0.0014, 0.495, 0.005], ["Ga", 0.1516, 0.8154, 0.999], ["Ga", 0.0008, 0.0084, 0.9974], ["Ga", 0.1641, 0.3469, 0.9981], ["Ga", 0.3375, 0.6718, 0.9997], ["Ga", 0.3317, 0.1668, 0.9977], ["Ga", 0.4959, 0.4933, 0.9981], ["Ga", 0.6707, 0.8318, 0.9986], ["Ga", 0.4964, 0.9961, 0.0045], ["Ga", 0.6693, 0.3371, 0.9968], ["Ga", 0.8345, 0.6716, 0.0075], ["Ga", 0.8246, 0.1565, 0.9961], ["N", 0.1664, 0.662, 0.0138], ["N", 0.3234, 0.9897, 0.011], ["N", 0.1682, 0.1758, 0.0109], ["N", 0.3355, 0.5044, 0.0125], ["N", 0.507, 0.8359, 0.0134], ["N", 0.5014, 0.3295, 0.0118], ["N", 0.6625, 0.661, 0.0132], ["N", 0.8333, 0.9987, 0.0122], ["N", 0.6633, 0.1678, 0.0113], ["N", 0.8358, 0.5021, 0.0128], ["N", 0.0009, 0.841, 0.0132], ["N", 0.9876, 0.3233, 0.0131], ["Ga", 0.1681, 0.6672, 0.0519], ["Ga", 0.3312, 0.9995, 0.0506], ["Ga", 0.1669, 0.1686, 0.0496], ["Ga", 0.3334, 0.5, 0.0505], ["Ga", 0.5014, 0.8329, 0.0515], ["Ga", 0.5001, 0.3329, 0.05], ["Ga", 0.6632, 0.6657, 0.0515], ["Ga", 0.8337, 0.0001, 0.0501], ["Ga", 0.6682, 0.1683, 0.0504], ["Ga", 0.8323, 0.4983, 0.0521], ["Ga", 0.0022, 0.8374, 0.0516], ["Ga", 0.9985, 0.3297, 0.0512], ["N", 0.0, 0.5, 0.0638], ["N", 0.1667, 0.8333, 0.0638], ["N", 0.0, 0.0, 0.0638], ["N", 0.1667, 0.3333, 0.0638], ["N", 0.3333, 0.6667, 0.0638], ["N", 0.3333, 0.1667, 0.0638], ["N", 0.5, 0.5, 0.0638], ["N", 0.6667, 0.8333, 0.0638], ["N", 0.5, 0.0, 0.0638], ["N", 0.6667, 0.3333, 0.0638], ["N", 0.8333, 0.6667, 0.0638], ["N", 0.8333, 0.1667, 0.0638], ["Ga", 0.0, 0.5, 0.1024], ["Ga", 0.1667, 0.8333, 0.1024], ["Ga", 0.0, 0.0, 0.1024], ["Ga", 0.1667, 0.3333, 0.1024], ["Ga", 0.3333, 0.6667, 0.1024], ["Ga", 0.3333, 0.1667, 0.1024], ["Ga", 0.5, 0.5, 0.1024], ["Ga", 0.6667, 0.8333, 0.1024], ["Ga", 0.5, 0.0, 0.1024], ["Ga", 0.6667, 0.3333, 0.1024], ["Ga", 0.8333, 0.6667, 0.1024], ["Ga", 0.8333, 0.1667, 0.1024], ["N", 0.1667, 0.6667, 0.115], ["N", 0.3333, 1.0, 0.115], ["N", 0.1667, 0.1667, 0.115], ["N", 0.3333, 0.5, 0.115], ["N", 0.5, 0.8333, 0.115], ["N", 0.5, 0.3333, 0.115], ["N", 0.6667, 0.6667, 0.115], ["N", 0.8333, 1.0, 0.115], ["N", 0.6667, 0.1667, 0.115], ["N", 0.8333, 0.5, 0.115], ["N", 0.0, 0.8333, 0.115], ["N", 1.0, 0.3333, 0.115], ["Ga", 0.1667, 0.6667, 0.1536], ["Ga", 0.3333, 1.0, 0.1536], ["Ga", 0.1667, 0.1667, 0.1536], ["Ga", 0.3333, 0.5, 0.1536], ["Ga", 0.5, 0.8333, 0.1536], ["Ga", 0.5, 0.3333, 0.1536], ["Ga", 0.6667, 0.6667, 0.1536], ["Ga", 0.8333, 1.0, 0.1536], ["Ga", 0.6667, 0.1667, 0.1536], ["Ga", 0.8333, 0.5, 0.1536], ["Ga", 0.0, 0.8333, 0.1536], ["Ga", 1.0, 0.3333, 0.1536], ["N", 0.0, 0.5, 0.1662], ["N", 0.1667, 0.8333, 0.1662], ["N", 0.0, 0.0, 0.1662], ["N", 0.1667, 0.3333, 0.1662], ["N", 0.3333, 0.6667, 0.1662], ["N", 0.3333, 0.1667, 0.1662], ["N", 0.5, 0.5, 0.1662], ["N", 0.6667, 0.8333, 0.1662], ["N", 0.5, 0.0, 0.1662], ["N", 0.6667, 0.3333, 0.1662], ["N", 0.8333, 0.6667, 0.1662], ["N", 0.8333, 0.1667, 0.1662], ["Ga", 0.0, 0.5, 0.2047], ["Ga", 0.1667, 0.8333, 0.2047], ["Ga", 0.0, 0.0, 0.2047], ["Ga", 0.1667, 0.3333, 0.2047], ["Ga", 0.3333, 0.6667, 0.2047], ["Ga", 0.3333, 0.1667, 0.2047], ["Ga", 0.5, 0.5, 0.2047], ["Ga", 0.6667, 0.8333, 0.2047], ["Ga", 0.5, 0.0, 0.2047], ["Ga", 0.6667, 0.3333, 0.2047], ["Ga", 0.8333, 0.6667, 0.2047], ["Ga", 0.8333, 0.1667, 0.2047], ["N", 0.1667, 0.6667, 0.2174], ["N", 0.3333, 1.0, 0.2174], ["N", 0.1667, 0.1667, 0.2174], ["N", 0.3333, 0.5, 0.2174], ["N", 0.5, 0.8333, 0.2174], ["N", 0.5, 0.3333, 0.2174], ["N", 0.6667, 0.6667, 0.2174], ["N", 0.8333, 1.0, 0.2174], ["N", 0.6667, 0.1667, 0.2174], ["N", 0.8333, 0.5, 0.2174], ["N", 0.0, 0.8333, 0.2174], ["N", 1.0, 0.3333, 0.2174], ["H", 0.3333, 1.0, 0.2375], ["H", 0.1667, 0.1667, 0.2375], ["H", 0.3333, 0.5, 0.2375], ["H", 0.5, 0.8333, 0.2375], ["H", 0.6667, 0.6667, 0.2375], ["H", 0.6667, 0.1667, 0.2375], ["H", 0.8333, 0.5, 0.2375], ["H", 0.0, 0.8333, 0.2375], ["H", 1.0, 0.3333, 0.2375], ["O", 0.0093, 0.336, 0.69], ["O", 0.3538, 0.7287, 0.9661], ["O", 0.1406, 0.2595, 0.7916], ["O", 0.1333, 0.5697, 0.6416], ["Ca", 0.8645, 0.7942, 0.8279], ["Pr", 0.0922, 0.8788, 0.884], ["Ca", 0.0086, 0.0065, 0.6143], ["Ca", 0.3419, 0.6738, 0.6163], ["O", 0.9228, 0.461, 0.7432], ["O", 0.0901, 0.5607, 0.7998], ["O", 0.9014, 0.7815, 0.7444], ["O", 0.5476, 0.4654, 0.589], ["O", 0.0312, 0.9881, 0.8496], ["O", 0.3386, 0.3389, 0.6896], ["Ca", 0.6876, 0.6573, 0.772], ["O", 0.453, 0.8785, 0.7983], ["Ca", 0.6758, 0.3423, 0.6144], ["Ca", 0.7882, 0.5501, 0.7208], ["O", 0.6556, 0.6723, 0.8481], ["O", 0.1137, 0.8981, 0.6394], ["O", 0.1531, 0.0894, 0.9063], ["O", 0.6785, 0.0091, 0.6897], ["O", 0.6774, 0.3371, 0.6943], ["Ca", 0.4704, 0.5692, 0.7199], ["Ca", 0.536, 0.7423, 0.8183], ["O", 0.4633, 0.2355, 0.639], ["O", 0.2344, 0.795, 0.7375], ["Ca", 0.2422, 0.4228, 0.8272], ["Ca", 0.1138, 0.5704, 0.7199], ["Ca", 0.8963, 0.7806, 0.6667], ["Ca", 0.4903, 0.2594, 0.8756], ["O", 0.2269, 0.1267, 0.7442], ["O", 0.1148, 0.2187, 0.6392], ["Ca", 0.2164, 0.8002, 0.664], ["O", 0.0083, 0.6727, 0.6904], ["O", 0.9355, 0.5025, 0.9157], ["Ca", 0.7873, 0.2306, 0.7231], ["O", 0.7957, 0.1237, 0.9615], ["O", 0.2557, 0.1273, 0.5891], ["Ca", 0.0025, 0.3356, 0.6125], ["Ca", 0.0416, 0.1706, 0.8743], ["O", 0.7135, 0.3798, 0.9619], ["O", 0.6949, 0.3884, 0.8527], ["O", 0.9243, 0.4623, 0.5892], ["O", 0.5791, 0.8161, 0.9068], ["O", 0.4753, 0.5405, 0.7966], ["O", 0.2323, 0.4507, 0.7386], ["O", 0.5569, 0.1593, 0.9092], ["Ca", 0.3412, 0.9515, 0.771], ["O", 0.0088, 0.0061, 0.6917], ["O", 0.0687, 0.7402, 0.9667], ["O", 0.3529, 0.6504, 0.8482], ["O", 0.5425, 0.0809, 0.589], ["Ca", 0.5625, 0.4499, 0.667], ["O", 0.8995, 0.1143, 0.7454], ["Ca", 0.1222, 0.2329, 0.7176], ["Ca", 0.3414, 0.0082, 0.6127], ["Ca", 0.2384, 0.0801, 0.8307], ["Ca", 0.1226, 0.2379, 0.9373], ["O", 0.5541, 0.0897, 0.7444], ["O", 0.2136, 0.7994, 0.5893], ["Ca", 0.595, 0.8006, 0.6639], ["Ca", 0.465, 0.9103, 0.7179], ["Pr", 0.4459, 0.9339, 0.8964], ["O", 0.6784, 0.7985, 0.9641], ["O", 0.2828, 0.5476, 0.9103], ["Ca", 0.5685, 0.1236, 0.6667], ["Ca", 0.6461, 0.9584, 0.7706], ["Ca", 0.8654, 0.6104, 0.9439], ["O", 0.2306, 0.8285, 0.9139], ["O", 0.2093, 0.4149, 0.5892], ["O", 0.0116, 0.0176, 0.9614], ["O", 0.6774, 0.6759, 0.6899], ["O", 0.8875, 0.7691, 0.9123], ["O", 0.3209, 0.9694, 0.859], ["O", 0.8118, 0.597, 0.8021], ["O", 0.0085, 0.6525, 0.8581], ["O", 0.3611, 0.31, 0.8439], ["O", 0.0457, 0.3684, 0.8526], ["Ca", 0.3448, 0.3693, 0.7679], ["O", 0.3337, 0.1491, 0.9625], ["Ca", 0.7949, 0.2625, 0.9289], ["Ca", 0.1123, 0.5347, 0.8842], ["O", 0.1449, 0.9145, 0.7952], ["Ca", 0.8979, 0.4478, 0.6669], ["Ca", 0.5869, 0.4703, 0.826], ["O", 0.5914, 0.7957, 0.5895], ["Ca", 0.2164, 0.4222, 0.6637], ["O", 0.3443, 0.0118, 0.6901], ["Ca", 0.7934, 0.8944, 0.7187], ["Ca", 0.461, 0.2287, 0.7222], ["Ca", 0.3415, 0.3358, 0.6125], ["Ca", 0.4719, 0.6513, 0.9438], ["Pr", 0.9094, 0.4613, 0.8318], ["O", 0.4445, 0.8792, 0.6418], ["O", 0.8769, 0.7504, 0.5889], ["Ca", 0.6753, 0.0087, 0.6125], ["O", 0.8815, 0.1311, 0.5888], ["Pr", 0.4834, 0.6077, 0.8824], ["Ca", 0.119, 0.8993, 0.7194], ["O", 0.4456, 0.569, 0.6413], ["Ca", 0.7868, 0.556, 0.8854], ["Ca", 0.2599, 0.7714, 0.8275], ["Ca", 0.2345, 0.12, 0.667], ["Ca", 0.1683, 0.961, 0.9429], ["Ca", 0.004, 0.677, 0.7752], ["O", 0.7812, 0.5515, 0.6393], ["Pr", 0.0181, 0.03, 0.7753], ["Ca", 0.5101, 0.3185, 0.9391], ["O", 0.5592, 0.459, 0.7415], ["O", 0.7952, 0.9001, 0.6392], ["Ca", 0.0586, 0.391, 0.7703], ["O", 0.5606, 0.4566, 0.9006], ["O", 0.484, 0.4773, 0.963], ["O", 0.9272, 0.165, 0.9106], ["O", 0.7805, 0.2337, 0.6389], ["Pr", 0.8141, 0.9384, 0.9302], ["Ca", 0.674, 0.6695, 0.6128], ["Ca", 0.003, 0.6696, 0.6127], ["Ca", 0.1653, 0.6162, 0.9417], ["O", 0.1372, 0.4039, 0.9658], ["O", 0.7741, 0.8736, 0.7937], ["O", 0.5762, 0.7945, 0.7372], ["Ca", 0.8962, 0.118, 0.6669]]}, "definitions": "The barrier for holes is the channel's valence edge less the insulator's, and that for electrons is the insulator's conduction edge less the channel's. By our own rule, the glass's valence edge passes over one filled level for every 20 anions, which in oxides usually puts it 0.2 to 0.7 eV under the highest, and with nitrogen can put it further. Its conduction edge passes over up to as many empty levels that are spread over fewer than ten atoms.", "notes_on_the_results": {"caveats": ["Half or more of this design's stacks partly crystallised, so its mean barriers aren't those of a wholly amorphous insulator."]}, "run_times": ["r²SCAN and HSE06 on the channel's crystal in our DFT code (4 atoms): 11 s on 16 vCPUs (Intel Xeon).", "melt, quench and vibrations of the glass with PET-MAD, 6 runs (115 atoms): 1,529 to 2,124 s each on 4 vCPUs (AMD EPYC).", "r²SCAN relaxation of the glass in our DFT code, 6 runs (115 atoms): 325 to 886 s each on 16 vCPUs (Intel Xeon).", "levels of the glass in our DFT code, once with HSE06 and twice with dielectric-dependent PBE0, 6 runs (115 atoms): 472 to 1,372 s each on 16 vCPUs (Intel Xeon).", "melt and quench of the insulator on the channel with PET-MAD, 10 runs (292 atoms): 1,113 to 1,655 s each on 16 vCPUs (AMD EPYC).", "r²SCAN relaxation of the stack in our DFT code, 10 runs (382 atoms): 579 to 1,709 s each on 16 vCPUs (Intel Xeon)."]}